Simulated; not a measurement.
{"formula": "Bi3AsTe6", "space_group": "R3m", "property": "spontaneous polarisation and its reversal", "method": {"name": "r²SCAN+rVV10, with a search for a non-polar structure from which the Berry phase could be followed, at 0 K", "program": "The DFT code, with our own scripts for that search", "known_error": "The error of these figures isn't known, since our tests against measurement counted no such run."}, "notes": ["Of four far references that were found, DFT was given only the one that a learned potential, PET-OMat, chose after relaxing each itself. No value here is the potential's.", "References were sought only in the crystal's primitive cell. An antipolar order that needs a larger cell wasn't tried, and could lie far lower, even below the crystal.", "The search can miss a real ferroelectric, as in our tests it did NaNO₂, which reverses by turning its groups.", "The values leave out spin–orbit coupling.", "The remaining notes are on the crystal's structure and ground state.", "Without spin–orbit coupling, the gap in r²SCAN+rVV10 of a compound of Pb, Bi or Po can be far wider than the real one, as it is in PbTe and Bi₂Te₃.", "With spin–orbit coupling a gap in r²SCAN+rVV10 is usually too narrow, so it needn't be nearer the real one than the gap without."], "caution": "Some of these results are doubtful; see the notes after them.", "structure": {"cell": {"a": 4.304, "c": 62.139}, "sites": [["Bi", "3a", 0, 0, 0], ["Bi", "3a", 0, 0, 0.1056], ["Bi", "3a", 0, 0, 0.506], ["As", "3a", 0, 0, 0.6049], ["Te", "3a", 0, 0, 0.2009], ["Te", "3a", 0, 0, 0.2998], ["Te", "3a", 0, 0, 0.4107], ["Te", "3a", 0, 0, 0.6952], ["Te", "3a", 0, 0, 0.8058], ["Te", "3a", 0, 0, 0.9148]], "relaxed_in": "r²SCAN+rVV10", "starting_structure": "a calculated one, made by putting other elements into a structure from the Materials Project or the Crystallography Open Database and relaxing it with the learned potential PET-OMat"}, "values": {"spontaneous_polarisation_μC_per_cm2": null, "switching_barrier_upper_bound_meV_per_atom": null, "polar_well_depth_upper_bound_meV_per_atom": null, "ideal_switching_field_upper_bound_MV_per_cm": null}, "ground_state": {"method": "r²SCAN+rVV10", "program": "dft", "energy_above_hull_meV_per_atom": 21, "magnetic_order": "none"}, "notes_on_the_results": {"notes": ["This run failed a check, so its figures are only in these notes, as calculated, and aren't given as values. The non-polar structure that was found is so distant that, without a firm path to it, it says little of the polar well.", "No polarisation or barrier is given. The reference is a non-polar structure halfway to the reversed crystal, but it has no gap, or one under 0.15 eV, in r²SCAN+rVV10 (whose gaps are usually too narrow). Each atom is taken straight to a nearby place of its kind in the reversed copy, so routes on which a group turns far, and most on which layers slide, aren't tried.", "Relaxed with its symmetry held, the reference has space group C2/m, and came out 76.9 meV per atom above the crystal.", "With its own axes and origin, it has a = 7.431 Å, b = 4.28 Å, c = 20.582 Å and beta = 97.07°, with Bi at 2a (0, 0, 0), Bi at 4i (0.4341, 0, 0.303), As at 2d (0, 0.5, 0.5), Te at 4i (0.0714, 0, 0.2172), Te at 4i (0.1938, 0, 0.5783) and Te at 4i (0.3013, 0, 0.9073).", "The search found only far references, which take a large shear, or a shift of over 1.2 Å for some atom or 0.56 Å as a root mean square. A real crystal may well not switch by so long a route."]}, "run_times": {"this_property": ["The learned potential PET-OMat, screening of polarisation-switching paths (10 atoms, 4 paths): 25 s on 4 vCPUs (AMD EPYC).", "r²SCAN+rVV10 relaxation, 3 runs (10 atoms): from 15 s (70 k-points, 7 steps) to 41 s (70 k-points, 17 steps) on 16 vCPUs, summing to 81 s.", "r²SCAN+rVV10 single point with band energies, 5 runs (10 atoms, 84 k-points): from 13 s (bands at 16 k-points) to 19 s (bands at 91 k-points) on 16 vCPUs (AMD EPYC), summing to 77 s.", "Together these used 44 vCPU-minutes."]}}